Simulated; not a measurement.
{"formula": "CrMn3Ir12", "space_group": "P4/mmm", "property": "Mössbauer parameters", "of": {"nucleus": "193Ir"}, "method": {"name": "r²SCAN", "program": "dft", "known_error": "These runs use the DFT code's usual PAW data, as the ground state did."}, "notes": ["The hyperfine field rests on the calculated magnetic order, leaves out its orbital and dipolar parts, which can be as large, and isn't given as a value. It has hardly been tested at this nucleus, and may be several times off.", "Spin–orbit coupling is left out, which can move the gradients at and beside Ir. In our tests it moved some heavy elements' by next to nothing, and Bi's in Bi₂Se₃ by over half.", "The gradients are those of the magnetic state, whose order, uneven filling of the orbitals or slight distortion can give a site a gradient or an asymmetry that the structure's symmetry forbids.", "The remaining notes are on the crystal's structure and ground state.", "r²SCAN puts the magnetic metals Cr, Fe and Co too low in energy beside many of their compounds, so one that has been made can seem unstable, most of all where that element is among its competing phases.", "r²SCAN can give a metal moments that are too large, or that the real one lacks, and can choose the wrong order."], "caution": "Some of these results are doubtful; see the notes after them.", "structure": {"cell": {"a": 3.81, "c": 15.299}, "sites": [["Cr", "1a", 0, 0, 0], ["Mn", "1b", 0, 0, 0.5], ["Mn", "2g", 0, 0, 0.2489], ["Ir", "1c", 0.5, 0.5, 0], ["Ir", "1d", 0.5, 0.5, 0.5], ["Ir", "2h", 0.5, 0.5, 0.2494], ["Ir", "4i", 0, 0.5, 0.1229], ["Ir", "4i", 0, 0.5, 0.3746]], "relaxed_in": "r²SCAN", "starting_structure": "a calculated one from the Alexandria database"}, "values": {"sites": {"Ir1": {"isomer_shift_mm_per_s": 0.72, "quadrupole_splitting_mm_per_s": -0.75, "Vzz_1e21_V_per_m2": -4.84, "asymmetry": 0, "Vzz_axis": "along c", "contact_hyperfine_field_T": null}, "Ir2": {"isomer_shift_mm_per_s": 0.45, "quadrupole_splitting_mm_per_s": -0.97, "Vzz_1e21_V_per_m2": -6.26, "asymmetry": 0, "Vzz_axis": "along c", "contact_hyperfine_field_T": null}, "Ir3": {"isomer_shift_mm_per_s": 0.44, "quadrupole_splitting_mm_per_s": -0.85, "Vzz_1e21_V_per_m2": -5.5, "asymmetry": 0, "Vzz_axis": "along c", "contact_hyperfine_field_T": null}, "Ir4": {"isomer_shift_mm_per_s": 0.56, "quadrupole_splitting_mm_per_s": -0.65, "Vzz_1e21_V_per_m2": -4.16, "asymmetry": 0.34, "Vzz_axis": "at right angles to c", "contact_hyperfine_field_T": null}, "Ir5": {"isomer_shift_mm_per_s": 0.45, "quadrupole_splitting_mm_per_s": -0.47, "Vzz_1e21_V_per_m2": -3.03, "asymmetry": 0.04, "Vzz_axis": "at right angles to c", "contact_hyperfine_field_T": null}}, "mean_isomer_shift_mm_per_s": 0.51}, "ground_state": {"method": "r²SCAN", "program": "dft", "energy_above_hull_meV_per_atom": 16, "magnetic_order": "ferrimagnetic"}, "notes_on_the_results": {"notes": ["The parameters are for atoms at rest. Velocities are for the γ ray of 73 keV. The splitting has the sign of eQVzz, for the ground level's tabulated quadrupole moment Q of +751 mb (Stone, IAEA, INDC(NDS)-0833, 2021). A site's number counts its element's sites in the structure's order.", "At Ir1 the calculation gives a contact hyperfine field of −53.6 T, counted as positive along the crystal's net spin moment.", "At Ir2 the calculation gives a contact hyperfine field of +43.0 T, counted as positive along the crystal's net spin moment.", "At Ir3 the calculation gives a contact hyperfine field of −58.5 T, counted as positive along the crystal's net spin moment.", "At Ir4 the calculation gives a contact hyperfine field of −57.2 T, counted as positive along the crystal's net spin moment.", "At Ir5, a coarser mesh of k-points changes the quadrupole splitting by 0.03 mm/s.", "At Ir5 the calculation gives a contact hyperfine field of +1.6 T, counted as positive along the crystal's net spin moment.", "By Löwdin's projections in the DFT code, Ir1's d orbitals hold 7.85 electrons, and dxy + dx²−y² − (dxz + dyz)/2 − dz² is +0.06, with z along the axis of Vzz; Ir2's d orbitals hold 7.95 electrons, and dxy + dx²−y² − (dxz + dyz)/2 − dz² is +0.08, with z along the axis of Vzz; Ir3's d orbitals hold 7.94 electrons, and dxy + dx²−y² − (dxz + dyz)/2 − dz² is +0.10, with z along the axis of Vzz. These counts move charge from anions to cations, so they compare only between sites with like neighbours, and to about 0.03 electron. A positive imbalance makes Vzz more positive, but uneven p orbitals, which aren't counted, often outweigh it.", "The isomer shift is against Ir metal, from the density at the nucleus by a straight line that is fitted to the measured shifts of 7 sites. So few sites make the known error itself unsure, and five of them are complex ions, which we calculated in salts of our own choice."]}, "run_times": {"this_property": ["r²SCAN single point with electric field gradients (16 atoms, 864 k-points, spin-polarised): 2.2 min on 16 vCPUs (Intel Xeon).", "r²SCAN single point with electric field gradients on a coarser k-mesh as a check (16 atoms, 392 k-points, spin-polarised): 3.0 min on 4 vCPUs (Intel Xeon).", "r²SCAN single point (16 atoms, 972 k-points, spin-polarised): 98 s on 16 vCPUs (AMD EPYC).", "Together these used 73 vCPU-minutes."]}}